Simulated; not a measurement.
{"formula": "CsBiSn2Br8", "space_group": "P-1", "property": "Bader charges", "method": {"name": "r²SCAN+rVV10, with Bader's analysis of the density", "program": "our DFT code", "known_error": "In our tests on over 100 crystals, our DFT code's and VASP's mean charges of an element differed by 0.01 e in the median, and by about 0.3 e at most, in perchlorates, where our DFT code's match a calculation with all the electrons."}, "notes": ["Sites are numbered by element in the order of the structure's list, and are given only where an element's atoms differ by 0.05 e or more.", "A Bader charge is not an oxidation state: in a salt it's usually smaller, and in an alloy it also counts how the atoms share the space.", "Our own script averages the atoms' charges, and gives any maximum of the density on a bond between two like atoms of a non-metal or metalloid to those atoms.", "The values leave out spin–orbit coupling.", "The remaining notes are on the crystal's structure and ground state.", "Without spin–orbit coupling, the gap in r²SCAN+rVV10 of a compound of Pb, Bi or Po can be far wider than the real one, as it is in PbTe and Bi₂Te₃.", "With spin–orbit coupling a gap in r²SCAN+rVV10 is usually too narrow, so it needn't be nearer the real one than the gap without."], "caution": "The crystal's structure or ground state is in some doubt; see the notes after the results.", "structure": {"cell": {"a": 6.722, "b": 6.849, "c": 9.77, "alpha": 80.09, "beta": 81.2, "gamma": 89.91}, "sites": [["Cs", "1a", 0, 0, 0], ["Bi", "1b", 0, 0, 0.5], ["Sn", "2i", 0.4986, 0.5277, 0.2424], ["Br", "2i", 0.2425, 0.3587, 0.4855], ["Br", "2i", 0.2496, 0.8302, 0.6973], ["Br", "2i", 0.2819, 0.8946, 0.2766], ["Br", "2i", 0.2294, 0.452, 0.0818]], "relaxed_in": "r²SCAN+rVV10", "starting_structure": "a calculated one from the Alexandria database"}, "values": {"mean_charges_e": {"Cs": 0.86, "Bi": 1.53, "Sn": 1.18, "Br": -0.59}, "charges_of_unlike_sites_e": {"Br1": -0.56, "Br2": -0.6, "Br3": -0.6, "Br4": -0.62}, "mean_basin_volumes_Å3": {"Cs": 39.3, "Bi": 22.3, "Sn": 27.4, "Br": 38.6}}, "ground_state": {"method": "r²SCAN+rVV10", "program": "our DFT code", "energy_above_hull_meV_per_atom": 73, "magnetic_order": "none"}, "notes_on_the_results": {"notes": ["The basins leave out 3% of the cell, where the density is under 0.001 electrons per bohr³.", "The remaining notes are on the crystal's structure and ground state.", "The crystal's relaxation moved far from the starting structure."]}, "run_times": {"this_property": ["Our DFT code, r²SCAN+rVV10 single point with Bader charges (12 atoms, 96 k-points): 17 s on 16 vCPUs (Intel Xeon)."]}}